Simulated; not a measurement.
{"material": "Pmc2₁ AlGaN₂(010) on P6₃/mmc Ti(10-11), which rearranged", "what": "A dielectric film's permittivity, and the inverse capacitance of its ideal interface, calculated in r²SCAN+rVV10", "check_against_measurements": "The interface capacitance from this method failed its check against measurements, so it is only an ideal, abrupt interface's and shouldn't be taken for a real device's. On six measured capacitors it did worse than guessing, being about 60 m²/F too low for two of amorphous Al₂O₃, for which sapphire stood in, and from 7 too low to 9 too high for the others. The permittivities were far better than guessing, but also missed the bars that were set beforehand: the static one through a few crystals with soft modes, and the electronic one narrowly.", "cell": {"method": "Both lattices are from r²SCAN+rVV10 in VASP, and the electrode is strained to fit the film. This is the pair's smallest fit, whose faces needn't be those that would grow. The learned potential PET-MAD, with D3's dispersion, relaxed 32 placings and chose the endings and how the two lie. r²SCAN+rVV10 in our DFT code then relaxed the stack to 0.01 eV/Å, within any symmetry that it nearly had, and with the electrode's last 3 Å held where that potential left it. The DFT runs have no spin. It wasn't searched for unstable modes, and nothing tests whether the two would react.", "film": {"bulk_lattice_lengths_A": [3.141, 5.435, 5.088], "atoms": 128, "thickness_between_outer_atoms_A": 19.9, "plane_at_the_interface_before_relaxing": "4 N and 4 Ga"}, "electrode": {"bulk_lattice_lengths_A": [2.93, 2.93, 4.638], "atoms": 40, "thickness_between_outer_atoms_A": 9.3, "plane_at_the_interface_before_relaxing": "8 Ti", "strain_in_the_plane": "+4.6% and −1.4%"}, "shortest_distance_across": "1.89 Å, from the electrode's Ti to the film's N"}, "warnings": ["The film is one ordered cell that stands in for an alloy, and its face is named on that cell's axes.", "Some of these results are doubtful; see the notes after them."], "definitions": "The permittivity is along the film's normal. For a film of thickness t, 1/C per area is t/(ε ε₀) plus this one interface's inverse capacitance, and a capacitor's other interface adds its own. t counts from where the film would begin if all its atoms had the density of its middle, and each Å by which that plane is moved into the film adds 11.29/ε m²/F. A negative value only means that the film acts thinner than t. The added oxide thickness is the same quantity in Å of SiO₂. The electrode's imperfect screening is included. A small part of that, the Fermi level's rise within its bands, was worked out from its levels outside the program. Here t counts from 0.86 Å above the electrode's highest atom. Our DFT code's own output counts t from the input's dielectric_boundary, midway between the two sides, and lacks that small part, so it prints another value.", "with_relaxed_ions": {"method": "r²SCAN+rVV10, on 5×3 k-points with 0.15 eV of Gaussian smearing. A charged sheet over the film draws in 3×10¹² electrons per cm², and the values come from a straight line through the potential's change in the film. The ions relax in its field, at 0 K, with the film free along its normal and in shear but clamped in its plane. Constant forces cancel those that the first relaxation left.", "program": "Our DFT code (PAW, 500 eV)", "known_error": "The permittivity was a median of 4% from measurements at room temperature, on 39 crystals, but four of the five measured above 30 came out 18 to 110% too high. The inverse capacitance failed its check, and in trials on about 40 stacks a thicker film, a tighter relaxation or an electrode's finer k-mesh moved it by up to 0.8 m²/F, but for one that then fell into another structure.", "warnings": ["Some of these results are doubtful; see the notes after them."], "errors_from_the_lines_bend_and_any_leak_alone": {"permittivity": 0.2, "inverse_capacitance_m2_per_F": 0.3}, "static_permittivity": 8.76, "inverse_interface_capacitance_m2_per_F": -0.6, "added_oxide_thickness_A": -0.2, "notes_on_the_results": {"warnings": ["The gate stack's results may be inaccurate because the permittivity varies by 1.9% near the middle of the film. Use a thicker film of one material."]}}, "with_frozen_ions": {"method": "r²SCAN+rVV10, on 5×3 k-points with 0.15 eV of Gaussian smearing. A charged sheet over the film draws in 3×10¹² electrons per cm², and the values come from a straight line through the potential's change in the film. The ions are frozen.", "program": "Our DFT code (PAW, 500 eV)", "known_error": "The permittivity was 5% too high on average, against 36 measured crystals. This inverse capacitance wasn't compared with measurements. A k-mesh twice as fine moved it by up to 0.3 m²/F on ten electrodes. VASP repeated it within 0.5 on five of the six stacks that had a value in both codes.", "warnings": ["Some of these results are doubtful; see the notes after them."], "errors_from_the_lines_bend_and_any_leak_alone": {"permittivity": 0.06, "inverse_capacitance_m2_per_F": 0.3}, "electronic_permittivity": 4.75, "inverse_interface_capacitance_m2_per_F": -1.1, "added_oxide_thickness_A": -0.4, "notes_on_the_results": {"warnings": ["The gate stack's results may be inaccurate because the permittivity varies by 1.2% near the middle of the film. Use a thicker film of one material."]}}, "bulk_crystal": {"method": "The dielectric response of the film's bulk crystal in r²SCAN+rVV10, along the film's normal, at 0 K and in a fixed cell", "program": "our DFT code", "known_error": "Against measurements, the electronic value was 5% too high on average (41 crystals). The static one was a median of 5% off (43), but up to 60% too high where a mode is soft, and over three times too high in rutile.", "pressure_at_this_lattice_GPa": -0.4, "static_permittivity": 8.62, "electronic_permittivity": 4.74}, "structure": {"about": "As relaxed above. The first 128 atoms are the film's.", "cell_in_the_plane_A": [[3.141, 5.088], [-9.424, 5.088]], "symbols": "Ga N Al N N Al N Ga Ga N Al N N Al N Ga Ga N Al N N Al N Ga Ga N Al N N Al N Ga Ga N Al N N Al N Ga Ga N Al N N Al N Ga Ga N Al N N Al N Ga Ga N Al N N Al N Ga Ga N Al N N Al N Ga Ga N Al N N Al N Ga Ga N Al N N Al N Ga Ga N Al N N Al N Ga Ga N Al N N Al N Ga Ga N Al N N Al N Ga Ga N Al N N Al N Ga Ga N Al N N Al N Ga Ti Ti Ti Ti Ti Ti Ti Ti Ti Ti Ti Ti Ti Ti Ti Ti Ti Ti Ti Ti Ti Ti Ti Ti Ti Ti Ti Ti Ti Ti Ti Ti Ti Ti Ti Ti Ti Ti Ti Ti", "positions_A": "-6.20 5.26 36.70; -6.20 7.06 36.90; -4.63 7.63 36.15; -7.77 4.43 36.03; -4.63 7.00 34.30; -4.63 5.12 34.22; -6.20 9.61 33.38; -6.20 7.64 33.38; -6.20 5.11 31.52; -6.20 7.07 31.50; -4.63 7.65 30.63; -7.77 4.45 30.60; -4.63 7.00 28.86; -4.63 5.11 28.83; -6.20 9.61 27.96; -6.20 7.65 27.93; -6.20 5.11 26.10; -6.20 7.07 26.08; -4.63 7.65 25.20; -7.77 4.45 25.17; -4.63 7.00 23.44; -4.63 5.10 23.40; -6.20 9.61 22.53; -6.20 7.65 22.50; -6.20 5.11 20.67; -6.20 7.07 20.65; -4.63 7.65 19.76; -7.77 4.45 19.74; -4.64 6.98 18.00; -4.63 5.09 17.97; -6.19 9.63 17.11; -6.21 7.58 16.95; -3.06 5.26 36.70; -3.06 7.06 36.90; -1.49 7.63 36.15; -4.63 4.43 36.03; -1.49 7.00 34.30; -1.49 5.12 34.22; -6.20 4.52 33.39; -3.06 7.64 33.38; -3.06 5.11 31.52; -3.06 7.07 31.50; -4.63 2.56 30.63; -4.63 4.45 30.60; -1.49 7.00 28.86; -1.49 5.11 28.83; -6.20 4.52 27.96; -3.06 7.65 27.93; -3.06 5.11 26.10; -3.06 7.07 26.08; -4.63 2.56 25.20; -4.63 4.45 25.17; -1.49 7.00 23.43; -1.49 5.10 23.40; -6.20 4.52 22.53; -3.06 7.65 22.50; -3.07 5.11 20.68; -3.07 7.06 20.64; -4.64 2.55 19.77; -4.63 4.44 19.73; -1.51 6.93 18.03; -1.52 5.05 17.99; -6.20 4.50 17.11; -3.06 7.53 17.00; 0.08 0.17 36.70; 0.08 1.97 36.90; -7.77 7.63 36.15; 1.65 4.43 36.03; -7.77 7.00 34.30; -7.77 5.12 34.22; 0.08 4.52 33.38; 0.08 2.55 33.38; 0.08 0.03 31.52; 0.08 1.98 31.50; 1.65 2.56 30.63; 1.65 4.45 30.60; -7.77 7.00 28.86; -7.77 5.11 28.83; 0.08 4.52 27.96; 0.08 2.56 27.93; 0.08 0.02 26.10; 0.08 1.98 26.07; 1.65 2.56 25.20; 1.65 4.45 25.17; -7.77 7.00 23.44; -7.77 5.11 23.40; 0.08 4.52 22.53; 0.08 2.57 22.50; -9.33 5.11 20.68; 0.09 1.98 20.65; 1.66 2.57 19.77; 1.66 4.45 19.76; -7.75 6.99 18.02; -7.75 5.11 17.97; 0.09 4.50 17.18; 0.12 2.45 16.98; 0.08 5.26 36.70; -3.06 1.97 36.90; -1.49 2.54 36.15; -1.49 4.43 36.03; -1.49 1.91 34.30; 1.65 5.12 34.22; -3.06 4.52 33.38; -3.06 2.55 33.38; 0.08 5.11 31.52; -3.06 1.98 31.50; -1.49 2.56 30.63; -1.49 4.45 30.60; -1.49 1.91 28.86; 1.65 5.11 28.83; -3.06 4.52 27.96; -3.06 2.56 27.93; 0.08 5.11 26.10; -3.06 1.98 26.07; -1.49 2.56 25.20; -1.49 4.45 25.17; -1.49 1.91 23.43; 1.65 5.11 23.40; -3.06 4.52 22.53; -3.06 2.56 22.50; 0.08 5.11 20.68; -3.06 1.97 20.64; -1.49 2.56 19.77; -1.50 4.44 19.76; -1.47 1.89 18.01; 1.68 5.10 18.00; -3.08 4.44 17.10; -3.08 2.38 16.99; -6.65 8.73 6.00; -4.06 7.38 6.42; -8.03 4.34 8.00; -5.39 3.01 8.46; -4.48 7.52 10.23; -9.02 4.92 10.59; -2.65 8.19 12.52; -5.70 8.12 12.66; -6.19 9.75 15.19; -6.14 4.47 15.20; -2.72 4.92 6.00; -0.13 3.57 6.42; -0.96 5.61 8.00; 1.68 4.29 8.46; -0.54 3.81 10.29; -1.87 6.28 10.68; 1.42 4.63 12.63; -1.53 4.50 12.93; -1.67 6.79 14.67; 0.19 4.62 15.30; -8.22 6.19 6.00; -5.63 4.84 6.42; -6.46 6.88 8.00; -3.82 5.56 8.46; -6.08 5.00 10.30; -7.44 7.52 10.66; -4.31 5.59 12.51; -7.29 5.45 12.83; -7.70 7.41 14.50; -4.55 7.13 14.70; -4.29 2.37 6.00; -1.70 1.02 6.42; -2.53 3.06 8.00; 0.11 1.74 8.46; -2.11 1.21 10.21; -3.48 3.73 10.60; -0.21 1.93 12.36; -3.05 2.11 12.67; -3.26 4.41 15.19; -1.44 2.06 14.69"}, "notes_on_the_results": {"warnings": ["The electrode's bonds have changed by 0.18 Å rms since it was joined, so it may no longer have the named structure."]}, "run_times": ["structure search with the learned potential PET-MAD and D3 (168 atoms): 436 s on 16 vCPUs (AMD EPYC).", "r²SCAN+rVV10 relaxation of the stack in our DFT code (168 atoms): 472 s on 32 vCPUs (AMD EPYC).", "r²SCAN+rVV10 gating of the stack with frozen ions in our DFT code (168 atoms): 579 s on 32 vCPUs (AMD EPYC).", "r²SCAN+rVV10 gating of the stack with relaxed ions in our DFT code (168 atoms): 2,946 s on 60 vCPUs (Intel Xeon).", "r²SCAN+rVV10 dielectric response of the bulk crystal in our DFT code (8 atoms): 27 s on 16 vCPUs (AMD EPYC)."]}